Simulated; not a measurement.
{"formula": "C48H20Cl4", "space_group": "P-1", "property": "effective masses", "method": {"name": "r²SCAN+rVV10 without spin–orbit coupling or phonons, as the bare bands' conductivity masses, averaged over each edge's carriers at 300 K", "program": "The DFT code and BoltzTraP2 26.3.1"}, "notes": ["A carrier's mass is the harmonic mean over directions.", "The distance to the next band is the least at one k-point, among the states within 0.1 eV of the edge.", "A density-of-states mass gives the effective density of states at 300 K, and can lie under the conductivity mass where a band isn't parabolic.", "Coordinates of k are in the reciprocal axes of the conventional cell.", "The remaining notes are on the crystal's structure and ground state.", "In a crystal of molecules, the gap in r²SCAN+rVV10 was typically 35 to 45% narrower than by G₀W₀ in our tests."], "structure": {"cell": {"a": 3.943, "b": 13.982, "c": 14.722, "alpha": 66.17, "beta": 85.83, "gamma": 83.95}, "sites": [["C", "2i", -0.0071, 0.2708, 0.2991], ["C", "2i", 0.0219, 0.9161, 0.5967], ["C", "2i", 0.0272, 0.7073, 0.6142], ["C", "2i", 0.0324, 0.9642, 0.7664], ["C", "2i", 0.0485, 0.8341, 0.6914], ["C", "2i", 0.0358, 0.9773, 0.4127], ["C", "2i", 0.0544, 0.8934, 0.5096], ["C", "2i", 0.0596, 0.3917, 0.3764], ["C", "2i", 0.0772, 0.9555, 0.3272], ["C", "2i", 0.1061, 0.8592, 0.7744], ["C", "2i", 0.1007, 0.9865, 0.8485], ["C", "2i", 0.1031, 0.7889, 0.5192], ["C", "2i", 0.0862, 0.3504, 0.2076], ["C", "2i", 0.1541, 0.4679, 0.2869], ["C", "2i", 0.1607, 0.4464, 0.2022], ["C", "2i", 0.2258, 0.8529, 0.3383], ["C", "2i", 0.2396, 0.9109, 0.9335], ["C", "2i", 0.2321, 0.7689, 0.4341], ["C", "2i", 0.2579, 0.7845, 0.8615], ["C", "2i", 0.3237, 0.809, 0.9397], ["C", "2i", 0.3932, 0.8351, 0.2581], ["C", "2i", 0.3984, 0.6712, 0.4428], ["C", "2i", 0.4429, 0.345, 0.6368], ["C", "2i", 0.4455, 0.2609, 0.7295], ["H", "2i", 0.0687, 0.4065, 0.4427], ["H", "2i", 0.0609, 0.0661, 0.8431], ["H", "2i", 0.1163, 0.3354, 0.141], ["H", "2i", 0.2292, 0.5423, 0.2817], ["H", "2i", 0.2956, 0.9316, 0.9941], ["H", "2i", 0.3388, 0.7069, 0.8651], ["H", "2i", 0.3068, 0.4196, 0.6276], ["H", "2i", 0.4476, 0.7504, 1.0044], ["H", "2i", 0.4124, 0.8992, 0.1866], ["H", "2i", 0.4195, 0.6083, 0.5155], ["Cl", "2i", 0.2282, 0.2761, 0.8302], ["Cl", "2i", 0.283, 0.5405, 0.0888]], "relaxed_in": "r²SCAN+rVV10", "starting_structure": "a measured one from the Crystallography Open Database"}, "values": {"electron_mass_mₑ": 13, "electron_masses_by_direction_mₑ": {"at 12° from [110]": 9.7, "at 26° from the normal to the bc plane": 12, "at 4° from the normal to the ab plane": 22}, "electron_density_of_states_mass_mₑ": 8.3, "effective_density_of_conduction_states_at_300_K_per_cm3": 6e+20, "conduction_bottom_at": "zone-boundary point k = (0.5, 0.5, 0)", "distance_to_the_next_conduction_band_eV": 0.0, "hole_mass_mₑ": 13, "hole_masses_by_direction_mₑ": {"at 4° from a": 6.9, "at 8° from c": 17, "at 8° from the normal to the ac plane": 32}, "hole_density_of_states_mass_mₑ": 7.0, "effective_density_of_valence_states_at_300_K_per_cm3": 4.6e+20, "valence_top_at": "Γ", "distance_to_the_next_valence_band_eV": 0.01}, "ground_state": {"method": "r²SCAN+rVV10", "program": "dft", "energy_above_hull_meV_per_atom": 167, "magnetic_order": "none"}, "notes_on_the_results": {"on_the_method": {"known_error": "We have no test on crystals of molecules or on bands as narrow as its electrons' and holes', whose masses depend strongly on the functional, and whose real carriers often hop as small polarons."}}, "run_times": {"this_property": ["r²SCAN+rVV10 single point with band energies, 4 runs (72 atoms, 20 k-points): from 45 s (bands at 43 k-points) to 2.2 min (bands at 320 k-points) on 16 vCPUs (Intel Xeon), summing to 6.0 min.", "BoltzTraP2, band interpolation and Boltzmann transport (72 atoms, 6 bands, 245 irreducible k-points): 3 s on 4 vCPUs (AMD EPYC).", "Together these used 96 vCPU-minutes."]}}